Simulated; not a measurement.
{"formula": "Rb5NpS6", "space_group": "C2/m", "property": "Mössbauer parameters", "of": {"nucleus": "237Np"}, "method": {"name": "r²SCAN+rVV10", "program": "dft", "known_error": "In our tests its isomer shifts missed 6 measured ones by 6 mm/s on average, of a range of 92."}, "notes": ["The parameters are for atoms at rest. They are calculated with harder PAW data than usual. Velocities are for the γ ray of 59.54 keV. The coupling is eQVzz, for the ground level's tabulated quadrupole moment Q of +3886 mb (Stone, IAEA, INDC(NDS)-0833, 2021).", "The isomer shift is against NpAl₂, from the density at the nucleus by a straight line that is fitted to the measured shifts of 6 sites. So few sites, of which only one is in a metal, make the known error itself unsure. The one of Np(VI) was missed by 16 mm/s when it was left out of the fit. We haven't compared this nucleus's calculated couplings with measured ones.", "Spin–orbit coupling is left out, which can move the gradients at and beside Np. In our tests it moved some heavy elements' by next to nothing, and Bi's in Bi₂Se₃ by over half.", "The remaining notes are on the crystal's structure and ground state.", "With spin–orbit coupling a gap in r²SCAN+rVV10 is usually too narrow, so it needn't be nearer the real one than the gap without."], "caution": "The crystal's structure or ground state is in some doubt; see the notes after the results.", "values": {"sites": {"Np": {"isomer_shift_mm_per_s": -48, "quadrupole_coupling_mm_per_s": null}}}, "structure": {"cell": {"a": 7.913, "b": 13.426, "c": 7.643, "beta": 110.26}, "sites": [["Rb", "2a", 0, 0, 0], ["Rb", "4g", 0, 0.3208, 0], ["Rb", "4h", 0, 0.1637, 0.5], ["Np", "2d", 0, 0.5, 0.5], ["S", "4i", 0.3131, 0, 0.7049], ["S", "8j", 0.1992, 0.3671, 0.7025]], "relaxed_in": "r²SCAN+rVV10", "starting_structure": "a calculated one from the Alexandria database"}, "ground_state": {"method": "r²SCAN+rVV10", "program": "dft", "energy_above_hull_meV_per_atom": 118, "magnetic_order": "none"}, "notes_on_the_results": {"notes": ["At Np the calculation gives a quadrupole coupling eQVzz of −5.72 mm/s, from Vzz = −2.92 at 65° to its shortest bond (to S) and η = 0.04, with Vzz in 10²¹ V/m².", "No quadrupole coupling is given as a value, since the f shell may be partly filled, and this calculation can't be relied on for which of its orbitals are filled.", "The remaining notes are on the crystal's structure and ground state.", "At its size, the gap in r²SCAN+rVV10 is typically 20 to 40% too narrow, by our tests, and can be under half the real one."]}, "run_times": {"this_property": ["r²SCAN+rVV10 single point with electric field gradients (12 atoms, 5×5×5 k-mesh, 800 eV cutoff): 34 s on 16 vCPUs (AMD EPYC)."]}}